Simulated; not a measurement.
{"formula": "MgAl2O4", "space_group": "Pnma", "property": "point defect", "of": {"defect": "O vacancy", "site": ["O", "4c", 0.0883, 0.25, 0.5706]}, "method": {"name": "r²SCAN supercell at one k-point, searched from several starting structures in PBEsol, corrected for its size, and set against HSE06's band edges", "program": "VASP 6.6.1, with our DFT code for the band edges and the permittivity, and pydefect 0.10.1 for the correction", "known_error": "Seven anion vacancies' levels were 0.6 eV from measured ones on average; formation energies were 0.5 eV off for Schottky and Frenkel pairs, nearly all in halides, and a like calculation of neutral oxygen vacancies was 0.8 eV off."}, "notes": ["The remaining notes are on the crystal's structure and ground state.", "The measured crystal that matches it was made under high pressure, and may be only metastable at normal pressure.", "A real form can lie above another if it is made at high pressure or temperature. DFT can also misrank two forms, as r²SCAN puts rutile above anatase, and hcp Co above bcc.", "The gap in r²SCAN is typically 20 to 30% too narrow, by our tests."], "caution": "Some of these results are doubtful; see the notes after them.", "structure": {"cell": {"a": 8.661, "b": 2.784, "c": 9.932}, "sites": [["Mg", "4c", 0.2451, 0.25, 0.1524], ["Al", "4c", 0.0585, 0.25, 0.3834], ["Al", "4c", 0.0868, 0.25, 0.8967], ["O", "4c", 0.0883, 0.25, 0.5706], ["O", "4c", 0.2992, 0.25, 0.8315], ["O", "4c", 0.3799, 0.25, 0.5292], ["O", "4c", 0.4638, 0.25, 0.2838]], "relaxed_in": "r²SCAN", "starting_structure": "a measured one from the Crystallography Open Database"}, "values": {"host_band_gap_eV": 7.13, "stable_charges": [2, 1, 0], "further_charges_may_be_stable": true, "transition_levels": [{"charges": "+2/+1", "above_valence_band_eV": 4.24, "below_conduction_band_eV": 2.89}, {"charges": "+1/0", "above_valence_band_eV": 4.46, "below_conduction_band_eV": 2.67}], "formation_energy_with_fermi_level_at_valence_band_top_eV": {"+2": -6.92, "+1": -2.68, "0": 1.79}, "formation_energy_with_fermi_level_in_mid_gap_eV": 0.21, "growth_for_these_energies": {"favours_the_defect": "most", "chemical_potentials_from_elements_at_0_K_eV": {"O": -5.51}, "in_equilibrium_with": ["the phases into which the crystal would decompose, in its place", "elemental Al", "solid MgO from the Materials Project", "solid Mg₃Al₁₄O₂₄ from the Materials Project"]}, "opposite_growth": {"chemical_potentials_from_elements_at_0_K_eV": {"O": -1.1}, "in_equilibrium_with": ["the phases into which the crystal would decompose, in its place", "O₂ gas at 1000 K and 1 bar"], "adds_to_formation_energy_eV": 4.42}, "unpaired_electrons": {"+2": 0, "+1": 1, "0": 0}, "capture_of_a_carrier": {"charge_before": 1, "captures": "hole", "zero_phonon_line_eV": 4.24, "relaxation_energy_eV": 1.86, "mean_phonon_energy_meV": 69, "huang_rhys_factor": 27.0, "classical_barrier_to_nonradiative_capture_eV": 0.76, "emission_peak_if_radiative_eV": 2.38, "emission_width_at_300_K_eV": 0.91}}, "ground_state": {"method": "r²SCAN", "program": "our DFT code", "energy_above_hull_meV_per_atom": 90, "magnetic_order": "none"}, "notes_on_the_results": {"notes": ["Charges from +2 to 0 were calculated, in a supercell of 112 atoms whose images lie 10.3 Å apart. There, at one mean-value k-point, away from Γ, VASP relaxed eight defect structures with PBEsol, and then, with r²SCAN, the best at each charge that the defect held. A relaxation stops, often at its first step in the second functional, once it is predicted to gain under 4 meV more in the first or 8 meV in the second, and that gain is counted. One that runs out of steps may have up to 50 meV left. The size correction (after Kumagai and Oba) uses a static permittivity of 12 to 20 by axis. Of three sites it is on the one that is lowest at a charge of +2, by 0.82 and 1.71 eV in PBEsol. Its other charges were started only there, and on another site its levels may differ. Of the four sites that O has, only three were calculated.", "Aligned by the mean electrostatic potential, HSE06's valence-band top lies 0.88 eV below r²SCAN's, and its conduction-band bottom 0.03 eV above r²SCAN's, whose gap is 6.23 eV with the supercell's settings. Unless it is said below, a deep level stays put while those edges move, so its depth changes by that edge's shift.", "At a charge of +2, its 3 nearest Al (at first 1.88 to 1.94 Å away) move about 0.2 Å outwards, and its 2 nearest Mg (at first 2.16 Å away) move about 0.25 Å outwards. At a charge of +1, with one unpaired electron, its 3 nearest Al (at first 1.88 to 1.94 Å away) move about 0.1 Å outwards, and its 2 nearest Mg (at first 2.16 Å away) move about 0.15 Å outwards. At a charge of 0, its 3 nearest Al (at first 1.88 to 1.94 Å away) move about 0.05 Å inwards, and its 2 nearest Mg (at first 2.16 Å away) move about 0.05 Å outwards.", "These energies put the crystal 49 meV per atom above its competing phases of other formulas, so it is taken as level with them, which narrows the chemical potentials' range or fixes them.", "At a charge of +1 the defect can capture a hole from the valence-band top, which frees 4.24 eV. The atoms then move, by 2.4 amu^½ Å in mass-weighted distance, and give 1.86 eV to phonons, so the emission peaks at 2.38 eV. Of that relaxation, 0.55 eV is the correction for the cell's size, mostly for the ions' polarisation beyond it. The motion and its forces are only those within the cell. By the forces that set off that motion, the phonons' mean energy is 69 meV, and so the Huang–Rhys factor is 27. That makes the band 0.84 eV wide at half its height in the cold, and 0.91 eV at 300 K. The two states' parabolas cross 0.76 eV up, which is the classical barrier to capture without light. Any error in HSE06's gap passes into these energies. Stiff modes rule the phonons' mean energy, so the Huang–Rhys factor is a lower bound. The hole is taken from its band's edge, though by this method it first traps itself in this crystal, by 1.00 eV, which would lower the zero-phonon line by as much. In our tests in GaN, this method's emission peaks were 0.15 to 0.9 eV too low.", "No run was made at a negative charge, since the search stops where PBEsol shows no level of the defect's own for more electrons, so such a state isn't ruled out.", "O₂ is taken as no richer than at 1000 K and 1 bar, and all else is at 0 K. With the Fermi level less than 3.46 eV above the valence-band top its energy is below zero, so it would form until it had pushed the Fermi level back.", "The charge +1 is stable by only 0.11 eV, which is within this method's error, so it may not be stable at all. HSE06 often makes so wide a gap too narrow, by a few tenths of an eV or, in the widest, by over 2 eV, so levels may lie further from one edge or both than is given, and one just inside the true gap may be missed. The edges' error also passes into the formation energies of charged states, and of those with a shallow or localised carrier.", "The remaining notes are on the crystal's structure and ground state.", "The crystal lies 90 meV per atom above another structure of this formula, a measured one (COD 9005807) in space group Fd-3m."]}, "run_times": {"this_property": ["Our DFT code, r²SCAN single point (28 atoms, 40 k-points): 9 s on 4 vCPUs (AMD EPYC).", "Our DFT code, HSE06 single point (28 atoms, 24 k-points): 32 s on 16 vCPUs (AMD EPYC).", "Our DFT code, r²SCAN single point with band energies (28 atoms, 108 k-points, bands at 4 k-points): 39 s on 4 vCPUs (Intel Xeon).", "Our DFT code, r²SCAN DFPT Γ-point phonons, permittivity and Born charges with their ground state (28 atoms, 40 k-points, further k-points of its own for the field's response): 45 s on 16 vCPUs (AMD EPYC).", "pydefect, finite-size charge corrections, 10 runs: 2 to 3 s each on 4 vCPUs (AMD EPYC), summing to 29 s.", "Its runs, timed or not, include those on the perfect crystal, and any on an element, but not those behind its hull of competing phases."]}}